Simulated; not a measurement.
{"formula": "GeSi2S6", "space_group": "C2/c", "property": "refractive index and optical absorption", "method": {"name": "r²SCAN by independent particles, moved to HSE06's gap, without excitons, local fields, phonons or spin–orbit coupling", "program": "dft", "known_error": "In our tests on 54 crystals with direct gaps over 1.2 eV, it missed the refractive index measured below the gap by 3% on average, while Abbe numbers were about a quarter too high, and absorption near the edge was often only half the measured."}, "notes": ["The onsets share the error of HSE06's gap. In our tests on 150 semiconductors to which it gave 1 to 4 eV, HSE06 missed the measured gap by 0.3 eV on average, and was up to about 1 eV too narrow in ionic ones.", "Coordinates of k are in the reciprocal axes of the conventional cell.", "The remaining notes are on the crystal's structure and ground state.", "The gap in r²SCAN is typically 20 to 30% too narrow, by our tests."], "structure": {"cell": {"a": 12.438, "b": 12.749, "c": 5.824, "beta": 116.71}, "sites": [["Ge", "4e", 0, 0.2118, 0.25], ["Si", "8f", 0.2203, 0.4191, 0.3531], ["S", "8f", 0.0993, 0.1031, 0.5835], ["S", "8f", 0.1194, 0.2913, 0.1137], ["S", "8f", 0.1698, 0.4324, 0.6561]], "relaxed_in": "r²SCAN", "starting_structure": "a calculated one from the Alexandria database"}, "values": {"refractive_index_at_long_wavelengths": 2.31, "electronic_permittivity": 5.32, "refractive_index_at_589_nm": 2.42, "refractive_index_at_589_nm_by_polarisation": {"perpendicular to the ab plane": 2.36, "along b": 2.41, "along a": 2.47}, "birefringence_at_long_wavelengths": 0.092, "birefringence_at_589_nm": 0.11, "abbe_number": 16, "onset_of_direct_absorption_at_1_per_μm_eV": 3.24, "onset_above_band_gap_eV": 0.47, "onset_of_direct_absorption_at_10_per_μm_eV": 3.57, "direct_absorption_at_589_nm_per_μm": 0, "efficiency_of_an_ideal_solar_cell_0.5_μm_thick_by_direct_absorption_percent": 2.3}, "ground_state": {"method": "r²SCAN", "program": "dft", "energy_above_hull_meV_per_atom": 64, "magnetic_order": "none"}, "notes_on_the_results": {"notes": ["Every transition is moved up by 0.72 eV, which makes the least direct gap 2.77 eV, as in HSE06. That is also its band gap.", "The transition across r²SCAN's least direct gap, at the zone-boundary point k = (0, 1, 0), is forbidden or nearly so: its Kane energy 2|p|²/m is under 0.01 eV. The first transition at that point whose mean Kane energy is 1 eV or more lies 1.84 eV higher.", "Direct absorption that is under 1 per μm, but can still matter in a thick piece, begins at the least direct gap of 2.77 eV.", "Some polarisation reaches 1 per μm at 3.17 eV, and at 3.45 eV all of them do, a spread of 0.28 eV. The first polarisation lies nearly perpendicular to the bc plane and the last nearly perpendicular to the ab plane, 68° apart. In between, the strongest absorption falls back to 1.4 per μm, at 3.39 eV.", "Up to 10 eV, the mean ε₂, smoothed, has peaks of 2.5 at 3.8 eV, 8.4 at 6.6 eV and 8.2 at 7.7 eV.", "Sunlight (AM1.5G) offers 3.3 mA/cm² above the band gap of 2.77 eV, of which a film 500 nm thick on a mirror, with no reflection at its front, absorbs 1.0. With only the radiative loss of a perfect absorber with that gap, a film's efficiency would be 2.3%."]}, "run_times": {"this_property": ["HSE06 single point with band energies (18 atoms, 24 k-points, bands at 1 k-point): 23 s on 16 vCPUs (AMD EPYC).", "r²SCAN single point with independent-particle optics, 2 runs (18 atoms, 45 k-points): 17 s (1 k-point for the optics, 31 empty bands) and 6.4 min (77 empty bands) on 4 vCPUs (AMD EPYC).", "Together these used 33 vCPU-minutes."]}}